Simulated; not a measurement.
{"formula": "Fe2Pt9In", "space_group": "P4/mmm", "property": "Bader charges", "method": {"name": "r²SCAN, with Bader's analysis of the density", "program": "our DFT code", "known_error": "In our tests on over 100 crystals, our DFT code's and VASP's mean charges of an element differed by 0.01 e in the median, and by about 0.3 e at most, in perchlorates, where our DFT code's match a calculation with all the electrons."}, "notes": ["Sites are numbered by element in the order of the structure's list, and are given only where an element's atoms differ by 0.05 e or more.", "A Bader charge is not an oxidation state: in a salt it's usually smaller, and in an alloy it also counts how the atoms share the space.", "Our own script averages the atoms' charges, and gives any maximum of the density on a bond between two like atoms of a non-metal or metalloid to those atoms.", "Electrons between the atoms, as in an electride, count as an atom's unless the density has a maximum there.", "The values leave out spin–orbit coupling.", "The remaining notes are on the crystal's structure and ground state.", "r²SCAN can give a metal moments that are too large, or that the real one lacks, and can choose the wrong order."], "structure": {"cell": {"a": 3.941, "c": 11.722}, "sites": [["Fe", "2g", 0, 0, 0.3371], ["Pt", "1c", 0.5, 0.5, 0], ["Pt", "2e", 0, 0.5, 0.5], ["Pt", "2h", 0.5, 0.5, 0.3381], ["Pt", "4i", 0, 0.5, 0.1779], ["In", "1a", 0, 0, 0]], "relaxed_in": "r²SCAN", "starting_structure": "a calculated one from the Alexandria database"}, "values": {"mean_charges_e": {"Fe": 1.06, "Pt": -0.36, "In": 1.12}, "charges_of_unlike_sites_e": {"Pt1": -0.46, "Pt2": -0.36, "Pt3": -0.3, "Pt4": -0.37}, "mean_basin_volumes_Å3": {"Fe": 9.5, "Pt": 16.7, "In": 12.8}}, "ground_state": {"method": "r²SCAN", "program": "our DFT code", "energy_above_hull_meV_per_atom": 0, "magnetic_order": "antiferromagnetic"}, "run_times": {"this_property": ["Our DFT code, r²SCAN single point with Bader charges (12 atoms, 800 k-points, spin-polarised): 97 s on 16 vCPUs (AMD EPYC)."]}}